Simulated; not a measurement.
{"formula": "VRuP", "space_group": "P-62m", "property": "relaxed structure and formation energy", "method": {"name": "r²SCAN", "program": "dft", "known_error": "On magnetic metals in our tests, it missed measured formation enthalpies by 0.08 eV per atom and volumes by 2% on average. Its competing phases and elements may have used any of our builds. Put on one zero, their energies agreed within 0.13 meV per atom in nine of ten, but about one magnetic run in fifty ended in another state."}, "notes": ["A learned potential took the relaxation's first steps, and DFT finished it. No distortion of lower symmetry was looked for, except any that an order of spins or orbitals brings, so the crystal may be unstable against one.", "The hull is built from a list of measured and predicted phases of these elements, in the same method. Most of those were relaxed by a learned potential and then loosely by DFT, which in a few left the potential's cell as it was.", "In our tests the cohesive energies of 22 transition metals missed by 0.4 eV per atom on average, and a compound carries its elements' errors in proportion.", "The states at the Fermi level are averaged over about 0.1 eV.", "A label such as P1 counts that element's sites, in the structure's order.", "The formation energy is relative to bcc V, hcp Ru and black P (measured enthalpies usually start from red P or else from white P, which lies higher).", "A non-collinear magnetic order, of which none was calculated, may be lower.", "r²SCAN can give a metal moments that are too large, or that the real one lacks, and can choose the wrong order.", "r²SCAN's large moments on V made several metals' volumes over 5% too large in our tests."], "caution": "Some of these results are doubtful; see the notes after them.", "structure": {"cell": {"a": 6.118, "c": 3.672}, "sites": [["V", "3f", 0.4102, 0, 0], ["Ru", "3g", 0.7455, 0, 0.5], ["P", "1a", 0, 0, 0], ["P", "2d", "1/3", "2/3", 0.5]], "relaxed_in": "r²SCAN", "before_relaxation": {"source": "a calculated one from the Open Quantum Materials Database", "space_group": "P-62m", "cell": {"a": 6.12, "c": 3.669}, "sites": [["V", "3f", 0.4113, 0, 0], ["Ru", "3g", 0.743, 0, 0.5], ["P", "1a", 0, 0, 0], ["P", "2d", "1/3", "2/3", 0.5]]}}, "values": {"formation_energy_eV_per_atom": -0.771, "energy_above_hull_meV_per_atom": 27, "cohesive_energy_eV_per_atom": 5.56, "band_gap_eV": 0.0, "states_at_fermi_level_per_eV_per_atom": 0.58, "unenhanced_sommerfeld_coefficient_mJ_per_K2_per_mol_of_atoms": 1.36, "density_g_per_cm3": 7.66, "volume_Å3_per_atom": 13.22, "magnetic_order": "antiferromagnetic", "kind_of_order_is_decided_in_this_method": true, "net_moment_μB_per_formula_unit": 0.0, "dimensions_of_bonding": 3, "is_polar": false, "nearest_neighbours_Å": {"Ru–P": 2.32, "V–P": 2.51}, "neighbours": {"V": "5 P (1 at 2.51 and 4 at 2.61 Å), 6 Ru (2 at 2.75 and 4 at 2.86 Å) and 4 V at 3.20 Å", "Ru": "4 P (2 at 2.32 and 2 at 2.41 Å), 2 Ru at 2.70 Å and 6 V (2 at 2.75 and 4 at 2.86 Å) [RuP₄ tetrahedron, angles 99 to 115°]", "P1": "6 Ru at 2.41 Å and 3 V at 2.51 Å [PRu₆V₃ tricapped trigonal prism]", "P2": "3 Ru at 2.32 Å and 6 V at 2.61 Å [PRu₃V₆ tricapped trigonal prism]"}, "lowest_mixture_of_other_formulas": [{"formula": "VRu3P2", "space_group": "Pmc2_1", "share_of_atoms": 0.593, "formation_energy_eV_per_atom": -0.66, "structure_is_from": "Alexandria"}, {"formula": "V12P7", "space_group": "P-6", "share_of_atoms": 0.348, "formation_energy_eV_per_atom": -0.916, "structure_is_from": "the Materials Project"}, {"formula": "V2Ru5P", "space_group": "Pbam", "share_of_atoms": 0.059, "formation_energy_eV_per_atom": -0.419, "structure_is_by_analogy": true}], "energy_above_that_mixture_meV_per_atom": -36}, "notes_on_the_results": {"notes": ["Through its 5 P, V shares edges with 6 V and 6 Ru, and corners with 10 V (V–P–V 120 to 138°) and 6 Ru. Through its 4 P, Ru shares edges with 6 V and 2 Ru, and corners with 6 V and 10 Ru (Ru–P–Ru 99 to 142°).", "The crystal lies 27 meV per atom above another structure of this formula, one built by analogy with a form of TaRuP, in space group Pnma. That structure has a formation energy of −0.798 eV per atom and 13.2 Å³ per atom, and is listed with 12 atoms in its primitive cell. On its own mesh of k-points, that structure's gap is zero in r²SCAN (a full calculation may find another magnetic order, and a gap that differs by about 1 eV).", "In its magnetic order, a distortion strains the crystal by up to 0.4% and shifts atoms by up to 0.02 Å, which is averaged out in the structure that is given."]}, "run_times": {"relaxation_and_ground_state": ["The learned potential PET-OMat, first guess at the structure, which DFT may not use (9 atoms): 11 s on 4 vCPUs (AMD EPYC).", "r²SCAN single point, 6 runs: from 9 s (9 atoms, 360 k-points, light settings) to 31 s (9 atoms, 896 k-points, spin-polarised) on 4 vCPUs (AMD EPYC), summing to 2.0 min.", "r²SCAN single point, 8 runs (18 atoms, spin-polarised): from 13 s to 26 s (both of those: 180 k-points, light settings) on 16 vCPUs (AMD EPYC), summing to 2.4 min.", "r²SCAN relaxation, 3 runs (spin-polarised): from 15 s (9 atoms, 360 k-points, 5 steps) to 24 s (18 atoms, 162 k-points, 6 steps) on 16 vCPUs (AMD EPYC), summing to 62 s.", "r²SCAN single point with band energies (18 atoms, 360 k-points, bands at 195 k-points, spin-polarised): 72 s on 16 vCPUs (AMD EPYC).", "Together these used 84 vCPU-minutes."]}}